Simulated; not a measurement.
{"formula": "CsNaPtBi2", "space_group": "Cmcm", "property": "refractive index and optical absorption", "method": {"name": "r²SCAN+rVV10 by independent particles, moved to HSE06's gap, without excitons, local fields, phonons or spin–orbit coupling", "program": "dft", "known_error": "In our tests on 54 crystals with direct gaps over 1.2 eV, it missed the refractive index measured below the gap by 3% on average, while Abbe numbers were about a quarter too high, and absorption near the edge was often only half the measured."}, "notes": ["The onsets share the error of HSE06's gap. In our tests on nine compounds of Pd, Pt or Ir without moments, none an oxide, fluoride or chloride, HSE06 missed the measured gap by 0.3 eV on average, either way.", "Coordinates of k are in the reciprocal axes of the conventional cell.", "The remaining notes are on the crystal's structure and ground state.", "Without spin–orbit coupling, the gap in r²SCAN+rVV10 of a compound of Pb, Bi or Po can be far wider than the real one, as it is in PbTe and Bi₂Te₃."], "caution": "Some of these results are doubtful; see the notes after them.", "values": {"refractive_index_at_long_wavelengths": 3.83, "electronic_permittivity": 14.6, "refractive_index_at_589_nm": 3.47, "refractive_index_at_589_nm_by_polarisation": {"along a": 3.21, "along b": 3.53, "along c": 3.72}, "birefringence_at_long_wavelengths": 0.483, "birefringence_at_589_nm": 0.517, "abbe_number": null, "onset_of_direct_absorption_at_1_per_μm_eV": 1.07, "onset_above_band_gap_eV": 0.36, "onset_of_direct_absorption_at_10_per_μm_eV": 1.21, "direct_absorption_at_589_nm_per_μm": 59, "efficiency_of_an_ideal_solar_cell_0.5_μm_thick_by_direct_absorption_percent": 18.0}, "structure": {"cell": {"a": 7.333, "b": 13.747, "c": 6.517}, "sites": [["Cs", "4c", 0, 0.3914, 0.25], ["Na", "4c", 0, 0.8225, 0.25], ["Pt", "4a", 0, 0, 0], ["Bi", "8g", 0.2029, 0.1197, 0.25]], "relaxed_in": "r²SCAN+rVV10", "starting_structure": "a calculated one, made by putting other elements into a structure from the Materials Project or the Crystallography Open Database and relaxing it with the learned potential PET-OMat"}, "ground_state": {"method": "r²SCAN+rVV10", "program": "dft", "energy_above_hull_meV_per_atom": 30, "magnetic_order": "none"}, "notes_on_the_results": {"notes": ["Every transition is moved up by 0.47 eV, which makes the least direct gap 0.88 eV, as in HSE06. The band gap in HSE06 is 0.71 eV, and without phonons nothing is absorbed between the two.", "The transition across r²SCAN+rVV10's least direct gap, at a point near k = (0.47, 0.01, 0), is forbidden or nearly so: its Kane energy 2|p|²/m is under 0.01 eV. The first transition at that point whose mean Kane energy is 1 eV or more lies 0.20 eV higher.", "Some polarisation reaches 1 per μm at 1.06 eV, and at 1.19 eV all of them do, a spread of 0.12 eV. By axis, it is first reached at 1.06 eV along a, 1.17 eV along b and 1.19 eV along c.", "Up to 8 eV, the mean ε₂, smoothed by 0.1 eV, has peaks of 19 at 1.6 eV and 14 at 2.6 eV.", "Light of 589 nm lies above the direct gap, so the index there is the real part of a complex one, which we haven't tested and which can change fast with the wavelength. The mean index doesn't rise from 656 nm to 486, where it is 3.67 and 3.20, so it has no Abbe number.", "Sunlight (AM1.5G) offers 60.1 mA/cm² above the band gap of 0.71 eV, of which a film 500 nm thick on a mirror, with no reflection at its front, absorbs 45.8 by direct transitions. With only the radiative loss of a perfect absorber with that gap, a film's efficiency would be 18.0%. That is as uncertain as the absorption near the edge.", "The shift exceeds the gap that it corrects, so the strength of the absorption near the edge is uncertain. If p, d or f levels of Pt and Bi form a band edge, spin–orbit coupling mixes them, which can brighten a weak or forbidden transition, though not one that parity forbids, and can shrink the spread between polarisations.", "Spin–orbit coupling, which is left out, narrows the least direct gap by 0.05 eV, and may move the onsets by as much."]}, "run_times": {"this_property": ["HSE06 single point with band energies (10 atoms, 48 k-points, bands at 5 k-points): 58 s on 16 vCPUs (Intel Xeon).", "r²SCAN+rVV10 single point with independent-particle optics (10 atoms, 96 k-points, 48-point k-mesh for the optics, 133 bands, k·p interpolation between the k-points): 2.2 min on 4 vCPUs (Intel Xeon).", "r²SCAN+rVV10 single point with independent-particle optics (10 atoms, 96 k-points, 1 k-point for the optics, 24 empty bands): 60 s on 4 vCPUs (Intel Xeon).", "Together these used 28 vCPU-minutes."]}}